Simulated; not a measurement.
{"formula": "Nb6RhPd", "space_group": "I4/mmm", "property": "Bader charges", "method": {"name": "r²SCAN, with Bader's analysis of the density", "program": "our DFT code", "known_error": "In our tests on over 100 crystals, our DFT code's and VASP's mean charges of an element differed by 0.01 e in the median, and by about 0.3 e at most, in perchlorates, where our DFT code's match a calculation with all the electrons."}, "notes": ["Sites are numbered by element in the order of the structure's list, and are given only where an element's atoms differ by 0.05 e or more.", "A Bader charge is not an oxidation state: in a salt it's usually smaller, and in an alloy it also counts how the atoms share the space.", "Our own script averages the atoms' charges, and gives any maximum of the density on a bond between two like atoms of a non-metal or metalloid to those atoms.", "Electrons between the atoms, as in an electride, count as an atom's unless the density has a maximum there."], "values": {"mean_charges_e": {"Nb": 0.41, "Rh": -1.31, "Pd": -1.13}, "charges_of_unlike_sites_e": {"Nb1": 0.07, "Nb2": 0.57}, "mean_basin_volumes_Å3": {"Nb": 16.2, "Rh": 20.3, "Pd": 19.3}}, "structure": {"cell": {"a": 4.644, "c": 12.693}, "sites": [["Nb", "4e", 0, 0, 0.25], ["Nb", "8g", 0, 0.5, 0.1259], ["Rh", "2a", 0, 0, 0], ["Pd", "2b", 0, 0, 0.5]], "relaxed_in": "r²SCAN", "starting_structure": "a calculated one from the Alexandria database"}, "ground_state": {"method": "r²SCAN", "program": "our DFT code", "energy_above_hull_meV_per_atom": 83, "magnetic_order": "none"}, "notes_on_the_results": {"notes": ["The remaining notes are on the crystal's structure and ground state.", "Another structure of this formula, one from the Materials Project in space group Pm-3, lies 69 meV per atom below the crystal."]}, "run_times": {"this_property": ["Our DFT code, r²SCAN single point with Bader charges (8 atoms, 800 k-points): 52 s on 4 vCPUs (Intel Xeon)."]}}